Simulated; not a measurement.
{"formula": "C8H16CuIN2", "space_group": "C222_1", "property": "Bader charges", "method": {"name": "r²SCAN+rVV10, with Bader's analysis of the density", "program": "our DFT code", "known_error": "In our tests on over 100 crystals, our DFT code's and VASP's mean charges of an element differed by 0.01 e in the median, and by about 0.3 e at most, in perchlorates, where our DFT code's match a calculation with all the electrons."}, "notes": ["Sites are numbered by element in the order of the structure's list, and are given only where an element's atoms differ by 0.05 e or more.", "A Bader charge is not an oxidation state: in a salt it's usually smaller, and in an alloy it also counts how the atoms share the space.", "Our own script averages the atoms' charges, and gives any maximum of the density on a bond between two like atoms of a non-metal or metalloid to those atoms.", "The values leave out spin–orbit coupling.", "The remaining notes are on the crystal's structure and ground state.", "r²SCAN binds monovalent Cu in halides too weakly against divalent Cu and the metal, by 0.3 to 0.5 eV for each Cu atom in our tests against measurement. So it makes the real CuCl, CuBr and CuI unstable, and halides with less Cu too stable.", "r²SCAN+rVV10 puts Cu's and Ag's filled d levels too high, so such a compound's gap is typically 0.6 to 1.1 eV too narrow, and can close."], "values": {"mean_charges_e": {"N": -1.1, "H": 0.06, "Cu": 0.46, "C": 0.16, "I": -0.53}, "charges_of_unlike_sites_e": {"H1": 0.01, "H2": 0.02, "H3": -0.01, "H4": 0.01, "H5": 0.4, "H6": 0.02, "H7": 0.0, "H8": 0.04, "C1": 0.0, "C2": 0.32, "C3": 0.0, "C4": 0.33}, "mean_basin_volumes_Å3": {"N": 10.7, "H": 6.9, "Cu": 17.6, "C": 7.8, "I": 49.7}}, "structure": {"cell": {"a": 8.867, "b": 12.865, "c": 9.562}, "sites": [["N", "8c", 0.165, 0.0451, 0.1334], ["H", "8c", 0.0854, 0.347, 0.414], ["H", "8c", 0.0976, 0.4714, 0.6239], ["H", "8c", 0.0696, 0.1684, 0.9197], ["H", "8c", 0.0886, 0.1968, 0.1714], ["H", "8c", 0.1544, 0.0278, 0.2372], ["H", "8c", 0.2082, 0.3665, 0.2717], ["H", "8c", 0.2122, 0.3152, 0.6668], ["H", "8c", 0.2008, 0.269, 0.9491], ["Cu", "4a", -0.0069, 0, 0], ["C", "8c", 0.1973, 0.3763, 0.3849], ["C", "8c", 0.1985, 0.4919, 0.4208], ["C", "8c", 0.1821, 0.1856, 0.9626], ["C", "8c", 0.1821, 0.1588, 0.1175], ["I", "4a", 0.7213, 0, 0]], "relaxed_in": "r²SCAN+rVV10", "starting_structure": "a measured one from the Crystallography Open Database"}, "ground_state": {"method": "r²SCAN+rVV10", "program": "our DFT code", "energy_above_hull_meV_per_atom": 111, "magnetic_order": "none"}, "notes_on_the_results": {"notes": ["The basins leave out 4% of the cell, where the density is under 0.001 electrons per bohr³."]}, "run_times": {"this_property": ["Our DFT code, r²SCAN+rVV10 single point with Bader charges (56 atoms, 72 k-points): 28 s on 16 vCPUs (AMD EPYC)."]}}